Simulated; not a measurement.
{"formula": "SrBiSe2F", "space_group": "P4/nmm", "property": "refractive index and optical absorption", "method": {"name": "r²SCAN with spin–orbit coupling, by independent particles, with the shift that would give HSE06's gap without the coupling, and without excitons, local fields or phonons", "program": "dft", "known_error": "In our tests it missed 15 measured gaps of compounds of Tl, Pb or Bi by 0.4 eV on average, mostly too low, and eight refractive indices were 4% too high."}, "notes": ["Each transition is smeared by 0.1 eV, which limits how well an onset is placed.", "Local fields would lower the index and the absorption most for light polarised perpendicular to its layers. In our tests on four layered semiconductors, that index less the one within the layers was 0.2 to 0.6 too high, so a large birefringence may be half the real one, and a small one many times too small or of the wrong sign.", "The remaining notes are on the crystal's structure and ground state.", "The ground state's two gaps alone don't show whether spin–orbit coupling has inverted the bands.", "Without spin–orbit coupling, the gap in r²SCAN+rVV10 of a compound of Pb, Bi or Po can be far wider than the real one, as it is in PbTe and Bi₂Te₃.", "With spin–orbit coupling a gap in r²SCAN+rVV10 is usually too narrow, unless the bands are inverted, so it needn't be nearer the real one than the gap without."], "values": {"refractive_index_at_long_wavelengths": 4.26, "electronic_permittivity": 19.2, "refractive_index_at_589_nm": 2.77, "refractive_index_at_589_nm_by_polarisation": {"across c": 2.69, "along c": 2.91}, "birefringence_at_long_wavelengths": 2.165, "birefringence_at_589_nm": 0.22, "abbe_number": null, "onset_of_direct_absorption_at_1_per_μm_eV": 0.51, "onset_above_band_gap_eV": 0.0, "onset_of_direct_absorption_at_10_per_μm_eV": 1.22, "direct_absorption_at_589_nm_per_μm": 59, "efficiency_of_an_ideal_solar_cell_0.5_μm_thick_by_direct_absorption_percent": 15.2}, "structure": {"origin_choice": 2, "cell": {"a": 4.143, "c": 14.498}, "sites": [["Sr", "2c", 0.25, 0.25, 0.0959], ["Bi", "2c", 0.25, 0.25, 0.6334], ["Se", "2c", 0.25, 0.25, 0.396], ["Se", "2c", 0.25, 0.25, 0.8141], ["F", "2a", 0.75, 0.25, 0]], "relaxed_in": "r²SCAN+rVV10", "starting_structure": "a calculated one, made by putting other elements into a structure from the Materials Project or the Crystallography Open Database and relaxing it with the learned potential PET-OMat"}, "ground_state": {"method": "r²SCAN+rVV10", "program": "dft", "energy_above_hull_meV_per_atom": 7, "magnetic_order": "none"}, "notes_on_the_results": {"notes": ["Every transition is moved up by 0.14 eV, which without the coupling would make the least direct gap 1.00 eV, as in HSE06. The coupling narrows r²SCAN's least direct gap by 0.50 eV, to 0.37 eV, which the shift makes 0.51 eV. It narrows r²SCAN's band gap by 0.50 eV, and the same change turns the 1.00 eV in HSE06 into 0.51 eV.", "Some polarisation reaches 1 per μm at 0.51 eV, and at 1.28 eV all of them do, a spread of 0.77 eV. By axis, it is first reached at 0.51 eV across c and 1.28 eV along c.", "Up to 8 eV, the mean ε₂, smoothed, has peaks of 9.4 at 0.7 eV, 25 at 1.7 eV, 6.9 at 4.5 eV and 4.8 at 6.2 eV.", "Light of 589 nm lies above the direct gap, so the index there is the real part of a complex one, which we haven't tested and which can change fast with the wavelength. The mean index doesn't rise from 656 nm to 486, where it is 3.52 and 1.92, so it has no Abbe number.", "The mean indices, the absorption, its onsets and the efficiency are from n and k averaged over the three principal polarisations, whose permittivities are the eigenvalues of the complex tensor. The electronic permittivity is the mean of those eigenvalues in the static limit, and so needn't be the mean index squared. At 589 nm the three polarisations have indices of 2.69, 2.69 and 2.91, and coefficients 4πk/λ of 83, 83 and 11 per μm. Where the polarisations differ much, a real film or powder can be far from their mean, depending on its grains' size and orientation. Strong transitions at lower photon energies push at least one polarisation's ε₁ near or below zero there. Local fields and those transitions' lifetimes would move and weaken that resonance, so the values at this wavelength are only rough.", "Sunlight (AM1.5G) offers 66.6 mA/cm² above the band gap of 0.51 eV, of which a film 500 nm thick on a mirror, with no reflection at its front, absorbs 66.4. With only the radiative loss of a perfect absorber with that gap, a film's efficiency would be 15.2%.", "Without the coupling, by the same functional and shift, absorption would reach 1 per μm at 1.00 eV, which is at its band gap of 1.00 eV; the spread between polarisations would be 0.71 eV; at 589 nm the absorption would be 56 per μm and the index 3.57; a film's efficiency would be 31.1%."]}, "run_times": {"this_property": ["r²SCAN single point, 2 runs (10 atoms): 9 s (32 k-points) and 15 s (243 k-points) on 4 vCPUs (AMD EPYC).", "r²SCAN single point with band energies (10 atoms, 128 k-points, bands at 79 k-points): 9 s on 16 vCPUs (AMD EPYC).", "r²SCAN single point with band energies, 4 runs (10 atoms, 128 k-points): from 12 s (bands at 14 k-points) to 15 s (bands at 24 k-points) on 4 vCPUs (AMD EPYC), summing to 52 s.", "HSE06 single point with band energies (10 atoms, 98 k-points, bands at 4 k-points): 43 s on 16 vCPUs (AMD EPYC).", "r²SCAN+SOC single point with band energies (10 atoms, 64 k-points, with a search for the band edges over many further k-points): 19 s on 16 vCPUs (AMD EPYC).", "r²SCAN+SOC ground state and band symmetries (10 atoms, 72 k-points): 53 s on 16 vCPUs (AMD EPYC).", "r²SCAN+SOC single point with independent-particle optics (10 atoms, 200 k-points, 5,400-point k-mesh for the optics, 112 empty bands): 23 min on 32 vCPUs (AMD EPYC).", "r²SCAN single point with independent-particle optics (10 atoms, 200 k-points, 5,400-point k-mesh for the optics, 56 empty bands): 2.9 min on 16 vCPUs (AMD EPYC).", "r²SCAN single point with independent-particle optics (10 atoms, 144 k-points, 56 empty bands): 3.7 min on 4 vCPUs (AMD EPYC).", "Together these used 14 vCPU-hours."]}}